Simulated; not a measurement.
{"formula": "LiMn2(PO4)2", "space_group": "P2_1", "property": "altermagnetism and spin splitting", "method": {"name": "r²SCAN+U (U = 1.7 eV on Mn)", "program": "dft", "known_error": "Its classing of a given order agreed with a second analysis for all 137 antiferromagnets in our tests, so it is as sure as the calculated order and structure."}, "notes": ["In the calculated order, spins are parallel out to 3.88 Å, and opposed in all of the Mn1–Mn2 pairs at 3.97 Å and in all at 4.00 Å. An element's sites are numbered as they come in the structure. The real crystal's pattern can be another.", "The remaining notes are on the crystal's structure and ground state.", "In our tests on oxides, the gap in r²SCAN with a U missed measured ones by 0.5 eV on average, and was about as often too wide as too narrow.", "r²SCAN+U can choose the wrong magnetic order, or give one to a crystal that really has none."], "structure": {"cell": {"a": 4.821, "b": 10.015, "c": 6.053, "beta": 90.38}, "sites": [["Li", "2a", 0.2466, 0, 0.2123], ["Mn", "2a", 0.211, 0.7101, 0.0045], ["Mn", "2a", 0.3084, 0.2761, 0.4955], ["P", "2a", 0.1621, 0.5892, 0.502], ["P", "2a", 0.3284, 0.3948, 0.9958], ["O", "2a", 0.0148, 0.388, 0.9818], ["O", "2a", 0.0118, 0.6461, 0.7083], ["O", "2a", 0.0257, 0.6642, 0.3092], ["O", "2a", 0.0968, 0.4383, 0.4936], ["O", "2a", 0.4399, 0.537, 1.0007], ["O", "2a", 0.4498, 0.3117, 0.191], ["O", "2a", 0.474, 0.3269, 0.7915], ["O", "2a", 0.4781, 0.6099, 0.5147]], "relaxed_in": "r²SCAN+U (U = 1.7 eV on Mn)", "starting_structure": "a calculated one from the Materials Project"}, "values": {"is_altermagnet": false, "largest_spin_moment_within_a_sphere_μB": 4.07, "best_other_order_less_best_altermagnet_meV_per_magnetic_atom": -14}, "ground_state": {"method": "r²SCAN+U", "program": "dft", "energy_above_hull_meV_per_atom": 15, "magnetic_order": "antiferromagnetic"}, "notes_on_the_results": {"notes": ["It isn't an altermagnet, since a translation takes one spin's atoms to the other's, which makes the two spins' bands the same at every k-point. Of the orders that were searched, the best altermagnet lies 14 meV per Mn higher. That compares the best order of each sort on the structure and k-points of the search's rougher runs, and so leaves out what each gains by relaxing."]}}